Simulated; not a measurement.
{"formula": "In3AlN4", "space_group": "Cm", "property": "point defect", "of": {"defect": "N on Al's site"}, "method": {"name": "DD-RSH-CAM supercell at one k-point, with the atoms held where r²SCAN left them after a search in PBEsol, and corrected for its size", "program": "VASP 6.6.1, with our DFT code for the band gap and the permittivities, and pydefect 0.10.1 for the correction", "known_error": "This sort of defect wasn't checked systematically, but donors' levels deeper than 0.1 eV were 0.4 eV from measured ones on average, and anion vacancies' 0.2 eV."}, "notes": ["Charges from +2 to −2 were calculated, in a supercell of 72 atoms whose images lie 10.3 Å apart. There, at one mean-value k-point, away from Γ, VASP relaxed 19 defect structures with PBEsol, and then, with r²SCAN, the best at each charge that the defect held. A relaxation stops, often at its first step in the second functional, once it is predicted to gain under 4 meV more in the first or 8 meV in the second, and that gain is counted. One that runs out of steps may have up to 50 meV left. The size correction (after Kumagai and Oba) uses a static permittivity of 11.2 to 12.2 by axis.", "Only the nearest neighbours are listed, so longer bonds may be left out."], "caution": "Some of these results are doubtful; see the notes after them.", "structure": {"cell": {"a": 12.596, "b": 3.421, "c": 5.952, "beta": 117.86}, "sites": [["In", "2a", 0, 0, 0], ["In", "2a", 0.2424, 0, 0.9055], ["In", "2a", 0.4867, 0, 0.4897], ["Al", "2a", 0.7442, 0, 0.4169], ["N", "2a", 0.1964, 0, 0.2227], ["N", "2a", 0.4326, 0, 0.0973], ["N", "2a", 0.6818, 0, 0.6555], ["N", "2a", 0.9157, 0, 0.5901]], "relaxed_in": "r²SCAN", "starting_structure": "an ordered model of a disordered alloy, made by putting other elements into a structure from the Materials Project or the Crystallography Open Database and relaxing it with the learned potential PET-OMat"}, "values": {"host_band_gap_eV": 1.53, "stable_charges": null, "transition_levels": [{"charges": "+2/+1", "above_valence_band_eV": 1.29, "below_conduction_band_eV": 0.24}, {"charges": "+1/-2", "above_valence_band_eV": null, "below_conduction_band_eV": null}]}, "ground_state": {"method": "r²SCAN", "program": "our DFT code", "energy_above_hull_meV_per_atom": 69, "magnetic_order": "none"}, "notes_on_the_results": {"notes": ["VASP then ran DD-RSH-CAM on five of the defect's structures and on the perfect cell, with the atoms held. Those are the states that were stable in r²SCAN or might become so, and the hybrid hasn't tested any other charge. The valence-band top is the perfect cell's highest level, moved by r²SCAN's step from its k-point to the true top, and the gap of 1.5 eV is DD-RSH-CAM's by our DFT code. DD-RSH-CAM's share of exact exchange falls from 100% at short range to 15% at long range, which is the inverse of the crystal's electronic permittivity, and is half way between at 0.4 Å.", "The study in r²SCAN has these doubts. The closed shell at a charge of 0 came out unstable beside a stable open one, from whose structure it wasn't started. So a lower form or spin of it may have been missed, and its energy and levels aren't settled. A separate search, for the crystal's doping limits, found this defect lower, with a formation energy at the valence-band top of 3.65 eV at a charge of +3. So which charges are stable isn't settled, nor is any level or energy that this undercuts. A charge of −1 may be stable too, since there is only a bound on its energy. The hybrid ran only on its structures, so a level beside a charge of +3 and 0 isn't settled here either.", "As the Fermi level rises through the gap, the defect's charge seems to go from +2 to +1, then −2. (+2/+1) lies 1.29 eV above the valence-band top and 0.24 eV below the conduction-band bottom. (+1/−2) isn't settled: at a charge of 0, a further electron may well be held like the one before it, but this method can't show by how much. The charge of −2 may not be stable at all, since the state at a charge of 0 may lie lower.", "Counting from the valence-band top, the study from r²SCAN's energies, in HSE06's gap of 1.4 eV, has (+2/+1) at 1.10 eV; (+1/−2) unsettled at 1.25 eV. That puts (+2/+1) 0.31 eV below HSE06's conduction-band bottom. Not all of that study's levels are settled.", "At a charge of +2, it has 3 N at 1.36 to 1.43 Å, where Al had 4 N at 1.91 to 1.99 Å, and lies 0.7 Å off the site. At a charge of +1, with one unpaired electron and 53% of the atoms' spin on one N, it has 3 N at 1.41 Å, where Al had 4 N at 1.91 to 1.99 Å, and lies 0.7 Å off the site. At a charge of −2, it has 1 N at 1.13 Å, where Al had 4 N at 1.91 to 1.99 Å, and lies 0.7 Å off the site, and one N atom has moved 1.6 Å towards the defect's site.", "At a charge of −2, DD-RSH-CAM leaves a force of 2.5 eV/Å, net of any in the perfect cell, on an atom, so that state might gain up to some tenths of an eV by relaxing.", "These further numbers aren't settled. By DD-RSH-CAM's own states, at +2, +1, 0, −1 and −2, (+1/−2) lies 0.10 eV below the conduction-band bottom, and (+1/0) lies 0.21 eV inside the conduction band.", "The remaining notes are on the crystal's structure and ground state.", "At its size, the gap in r²SCAN is typically 20 to 40% too narrow, by our tests, and can be under half the real one."]}, "run_times": {"this_property": ["Our DFT code, r²SCAN DFPT permittivity and Born charges with their ground state (8 atoms, 384 k-points, 384-point k-mesh for the density and further k-points of its own for the field's response): 72 s on 16 vCPUs (AMD EPYC).", "Our DFT code, RPA@r²SCAN dielectric matrix at one q-point with its ground state (8 atoms, 6 k-points, 1,018 empty bands, 150 eV screening cutoff): 17 s on 16 vCPUs (AMD EPYC).", "Our DFT code, DD-RSH-CAM single point (8 atoms, 135 k-points): 40 s on 16 vCPUs (AMD EPYC).", "Our DFT code, r²SCAN single point (8 atoms, 80 k-points): 5 s on 4 vCPUs (AMD EPYC).", "Our DFT code, HSE06 single point (8 atoms, 135 k-points): 39 s on 16 vCPUs (AMD EPYC).", "Our DFT code, r²SCAN single point with band energies (8 atoms, 225 k-points, bands at 4 k-points): 9 s on 4 vCPUs (AMD EPYC).", "Our DFT code, r²SCAN DFPT Γ-point phonons, permittivity and Born charges with their ground state (8 atoms, 384 k-points, 384-point k-mesh for the density and further k-points of its own for the field's response): 61 s on 16 vCPUs (AMD EPYC).", "pydefect, finite-size charge corrections, 21 runs: 2 to 6 s each on 4 vCPUs, summing to 52 s.", "Its runs, timed or not, include those on the perfect crystal, and the semilocal search for the defect's structures."]}}